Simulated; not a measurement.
{"formula": "C20H26CdN4O12S2", "space_group": "P-1", "property": "effective masses", "method": {"name": "r²SCAN+rVV10 without spin–orbit coupling or phonons, as the bare bands' conductivity masses, averaged over each edge's carriers at 300 K", "program": "The DFT code and BoltzTraP2 26.3.1"}, "notes": ["A carrier's mass is the harmonic mean over directions.", "The distance to the next band is the least at one k-point, among the states within 0.1 eV of the edge.", "A density-of-states mass gives the effective density of states at 300 K, and can lie under the conductivity mass where a band isn't parabolic.", "Values are capped at 50 mₑ. A heavier mass is only rough, and the interpolation's noise can make it far too light.", "Coordinates of k are in the reciprocal axes of the conventional cell.", "The remaining notes are on the crystal's structure and ground state.", "The gap in r²SCAN+rVV10 is typically 20 to 30% too narrow, by our tests."], "caution": "Some of these results are doubtful; see the notes after them.", "values": {"electron_mass_mₑ": 34, "electron_masses_by_direction_mₑ": {"at 2° from a": 13, "at 16° from b": "over 50", "at 3° from the normal to the ab plane": "over 50"}, "electron_density_of_states_mass_mₑ": 13, "effective_density_of_conduction_states_at_300_K_per_cm3": 1.2e+21, "conduction_bottom_at": "zone-boundary point k = (0, 0, 0.5)", "distance_to_the_next_conduction_band_eV": 0.52, "hole_mass_mₑ": 20, "hole_masses_by_direction_mₑ": {"at 2° from c": 9.2, "at 14° from [110]": 40, "at 26° from [1−10]": "over 50"}, "hole_density_of_states_mass_mₑ": 10, "effective_density_of_valence_states_at_300_K_per_cm3": 8.4e+20, "valence_top_at": "zone-boundary point k = (0.5, 0.5, 0.5)", "distance_to_the_next_valence_band_eV": 0.02}, "structure": {"cell": {"a": 6.811, "b": 9.374, "c": 9.927, "alpha": 74.76, "beta": 89.06, "gamma": 76.21}, "sites": [["N", "2i", 0.0307, 0.7986, 0.2014], ["N", "2i", 0.4133, 0.3735, 0.8534], ["H", "2i", 0.0194, 0.0597, 0.6662], ["H", "2i", 0.0429, 0.257, 0.4566], ["H", "2i", 0.0751, 0.4219, 0.2905], ["H", "2i", 0.0857, 0.6365, 0.09], ["H", "2i", 0.0952, 0.8332, 0.8136], ["H", "2i", 0.2362, 0.014, 0.4429], ["H", "2i", 0.3054, 0.874, 0.8314], ["H", "2i", 0.3459, 0.5974, 0.8633], ["H", "2i", 0.3672, 0.9577, 0.5841], ["H", "2i", 0.3796, 0.3392, 0.9603], ["H", "2i", 0.4007, 0.6978, 0.6129], ["H", "2i", 0.4522, 0.7697, 0.4159], ["H", "2i", 0.4797, 0.1524, 0.8352], ["Cd", "1a", 0, 0, 0], ["C", "2i", 0.0023, 0.1754, 0.6728], ["C", "2i", 0.008, 0.5618, 0.4378], ["C", "2i", 0.0153, 0.2886, 0.5538], ["C", "2i", 0.0488, 0.5346, 0.3068], ["C", "2i", 0.0571, 0.655, 0.1927], ["C", "2i", 0.391, 0.5228, 0.7957], ["C", "2i", 0.4241, 0.576, 0.6563], ["C", "2i", 0.467, 0.2705, 0.7797], ["C", "2i", 0.4817, 0.4728, 0.5751], ["C", "2i", 0.5023, 0.3173, 0.6396], ["O", "2i", 0.1353, 0.1524, 0.2739], ["O", "2i", 0.1952, 0.8351, 0.8831], ["O", "2i", 0.2628, 0.0907, 0.0595], ["O", "2i", 0.2739, 0.9309, 0.5276], ["O", "2i", 0.3111, 0.3168, 0.1141], ["O", "2i", 0.4957, 0.0658, 0.2494], ["S", "2i", 0.3008, 0.1564, 0.1746]], "relaxed_in": "r²SCAN+rVV10", "starting_structure": "a measured one from the Crystallography Open Database"}, "ground_state": {"method": "r²SCAN+rVV10", "program": "dft", "energy_above_hull_meV_per_atom": 174, "magnetic_order": "none"}, "notes_on_the_results": {"notes": ["Electrons, whose edge lies at the zone-boundary point k = (0, 0, 0.5): 13.3 mₑ at 2° from a, 100 at 16° from b and 230 at 3° from the normal to the ab plane, with a harmonic mean of 33.6. Their density-of-states mass, with all bands and valleys, is 13.3 mₑ. At the edge's own wavevector, the next band lies 0.73 eV higher. Among the states within 0.1 eV of the edge, that vertical distance falls to about 0.52 eV.", "Holes, whose edge lies at the zone-boundary point k = (0.5, 0.5, 0.5): 9.16 mₑ at 2° from c, 40.0 at 14° from [110] and 67 at 26° from [1−10], with a harmonic mean of 20.1. Their density-of-states mass, with all bands and valleys, is 10.4 mₑ. At the edge's own wavevector, the next band lies 0.12 eV lower. Among the states within 0.1 eV of the edge, that vertical distance falls to about 0.02 eV."], "on_the_method": {"known_error": "We have no test on bands as narrow as its electrons' and holes', whose masses depend strongly on the functional, and whose real carriers often hop as small polarons."}}, "run_times": {"this_property": ["r²SCAN+rVV10 single point with band energies, 5 runs (65 atoms, 24 k-points): from 13 s (bands at 1 k-point) to 80 s (bands at 320 k-points) on 16 vCPUs (AMD EPYC), summing to 3.8 min.", "BoltzTraP2, band interpolation and Boltzmann transport (65 atoms, 7 bands, 125 irreducible k-points): 3 s on 4 vCPUs (Intel Xeon).", "Together these used 61 vCPU-minutes."]}}